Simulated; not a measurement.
{"formula": "CaMg14CrO16", "space_group": "Pmmm", "property": "band gap", "method": {"name": "HSE06, without phonons or spin–orbit coupling", "program": "dft", "known_error": "In our tests on 44 magnetic insulators of 3d metals, HSE06 missed the measured gap, mostly an edge of absorption, by 0.7 eV on average, and was usually too wide."}, "notes": ["Whether the gap is direct is left open, since the calculated cell is nearly 16 copies of a smaller one, whose bands it folds together.", "The remaining notes are on the crystal's structure and ground state.", "r²SCAN+U can choose the wrong magnetic order, or give one to a crystal that really has none.", "With a U, an order of the d orbitals can distort a crystal far more than it really does."], "caution": "The crystal's structure or ground state is in some doubt; see the notes after the results.", "structure": {"cell": {"a": 4.281, "b": 8.461, "c": 8.582}, "sites": [["Ca", "1a", 0, 0, 0], ["Mg", "1c", 0, 0, 0.5], ["Mg", "1e", 0, 0.5, 0], ["Mg", "2o", 0.5, 0.2557, 0], ["Mg", "2p", 0.5, 0.2513, 0.5], ["Mg", "2s", 0.5, 0, 0.2561], ["Mg", "2t", 0.5, 0.5, 0.2474], ["Mg", "4u", 0, 0.2545, 0.251], ["Cr", "1g", 0, 0.5, 0.5], ["O", "1b", 0.5, 0, 0], ["O", "1d", 0.5, 0, 0.5], ["O", "1f", 0.5, 0.5, 0], ["O", "1h", 0.5, 0.5, 0.5], ["O", "2m", 0, 0.2619, 0], ["O", "2n", 0, 0.2541, 0.5], ["O", "2q", 0, 0, 0.2645], ["O", "2r", 0, 0.5, 0.2392], ["O", "4v", 0.5, 0.2501, 0.2509]], "relaxed_in": "r²SCAN+U (U = 1 eV on Cr)", "starting_structure": "a calculated one from the Materials Project"}, "values": {"band_gap_eV": 2.1, "gap_type": null, "least_direct_gap_eV": null, "sizes_of_the_largest_moments_within_atomic_spheres_μB": {"Cr": 3.17}}, "ground_state": {"method": "r²SCAN+U", "program": "dft", "energy_above_hull_meV_per_atom": 74, "band_gap_eV": 0.77, "magnetic_order": "ferromagnetic", "kind_of_order_is_decided_in_this_method": false}, "notes_on_the_results": {"notes": ["The remaining notes are on the crystal's structure and ground state.", "The crystal's relaxation began in space group P4/mmm with 32 atoms in the primitive cell, and didn't keep that symmetry.", "The lowest calculated mixture of competing phases rests on the fitted energy of Cr, with which that metal's compounds are usually off by 0.1 eV for each of its atoms, and seldom by over 0.3. Alloys and other metal-rich compounds of Cr are left out in r²SCAN+U, and one of them might lower the mixture.", "The magnetic order is undecided, since the lowest states are too close to rank with confidence.", "The gap depends on the order: in r²SCAN+U and on the same k-points, another state, with opposed spins and no net moment, has a gap that is 0.07 eV wider."]}, "run_times": {"this_property": ["HSE06 single point with band energies (32 atoms, 45 k-points, bands at 8 k-points, spin-polarised): 3.0 min on 16 vCPUs (Intel Xeon)."]}}